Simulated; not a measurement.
{"material": "amorphous Hf₀.₇Dy₀.₃O₁.₈₅ on 4H-SiC", "family": "amorphous insulators on GaN and silicon carbide", "design": {"channel": "4H-SiC", "host": "Hf", "guest": "Dy", "share": 0.3, "nitrogen": 0}, "what": "one periodic stack of amorphous Hf₀.₇Dy₀.₃O₁.₈₅ and 4H-SiC(0001), with two interfaces", "formula": "Dy10Hf23C120H24O73Si120", "method": "Quenched from the melt with the learned potential PET-MAD, and partly relaxed in r²SCAN (our DFT code) with the channel's inner planes held. The barriers use this stack's line-up, HSE06 edges for the channel, and dielectric-dependent PBE0 edges for the vibrating glass. The channel is two mirrored halves, whose backs are capped with hydrogen and face each other across a gap.", "check_against_measurements": {"summary": "Barriers for holes were compared with 18 photoemission values from three groups, mostly of simple oxides on GaN. A change of insulator within one group's values was 0.63 eV off, against 1.03 eV for predicting no change, but among the metal oxides alone it was hardly better than predicting no change. Barriers for electrons failed the same check (1.6 eV off, no better than no change), and oxynitrides, the interface's own dipole and the other properties are unchecked.", "properties": {"barrier for holes": {"bar": "missed, with an error in a change of 0.63 eV, where 0.5 was allowed and predicting no change gives 1.03", "least_change_taken_as_resolved": "0.65 eV"}}, "failed": {"barrier for electrons": "an error in a change of 1.63 eV, against a bar of 0.50 and 1.60 for predicting no change"}}, "known_limit": "Against 12 measured cases on GaN and SiC, ten of this method's conduction edges were within about 0.8 eV, as often high as low. MgO's was about 3 eV too low, and that of an oxide of Al and Ti 1.5 eV too high. So a change in the barrier for electrons between insulators was no better than predicting none. Where our DFT code holds a lanthanide's 4f shell in the core, it uses pslibrary's PAW files with an added f projector. That projector was set by agreement with VASP, so a repeat in VASP isn't wholly independent.", "caveats": ["The learned potential treated Dy as Y. DFT has Dy with its 4f shell in the core, so the edges leave out any 4f levels.", "By our own rule, a cell is partly crystallised if its cations' strongest Bragg peak is over half a perfect crystal's. Glassy ones have 0.15 to 0.4 of it, and some lie between.", "The hybrid's gaps of these glasses can miss those of real films by about 2 eV either way. Silica's is 9.9 eV against a measured 8.9 (Afanas'ev and Stesmans, 2000), and MgO's barriers on GaN are 2.3 eV for holes and 0.1 for electrons, against a measured 1.2 and 2.8 (Supardan and colleagues, 2019)."], "against_photoemission": "This very pair wasn't compared. In the check's HfO₂ on 4H-SiC, the insulator's conduction edge over the channel's valence edge is 0.23 eV above one group's measured value, and the barrier for holes is 0.57 eV above one group's measured value. This design may miss by another amount.", "quench_ps": 13.8, "partly_crystallised": false, "strongest_bragg_peak_of_the_cations": 0.325, "barriers_ev": {"electrons": 1.258, "holes": 1.704}, "r2scan_gap_at_one_k_point_ev": 2.928, "largest_force_left_ev_angstrom": 0.057, "structure_from_learned_potential": {"lattice_angstrom": [[9.228, 5.328, 0.0], [-9.228, 5.328, 0.0], [0.0, 0.0, 44.354]], "sites_fractional": [["Si", 0.0087, 0.5048, 0.6177], ["Si", 0.1652, 0.834, 0.6194], ["Si", 0.0064, 0.0043, 0.6189], ["Si", 0.1692, 0.3362, 0.6168], ["Si", 0.3368, 0.6698, 0.6169], ["Si", 0.3368, 0.1696, 0.6173], ["Si", 0.5007, 0.4987, 0.6181], ["Si", 0.6643, 0.8308, 0.6191], ["Si", 0.5007, 0.9998, 0.6187], ["Si", 0.6711, 0.3364, 0.6184], ["Si", 0.8337, 0.6711, 0.6187], ["Si", 0.8363, 0.1717, 0.6188], ["C", 0.1704, 0.6713, 0.6037], ["C", 0.3338, 1.0, 0.6047], ["C", 0.1696, 0.1693, 0.6035], ["C", 0.3353, 0.5019, 0.6034], ["C", 0.5028, 0.8362, 0.6038], ["C", 0.5041, 0.3343, 0.6036], ["C", 0.6669, 0.6675, 0.604], ["C", 0.8351, 0.0016, 0.606], ["C", 0.6681, 0.1676, 0.6046], ["C", 0.8382, 0.5042, 0.605], ["C", 0.0011, 0.8363, 0.6043], ["C", 0.0017, 0.3351, 0.6035], ["Si", 0.1671, 0.6677, 0.5611], ["Si", 0.3332, 0.9996, 0.5615], ["Si", 0.1669, 0.1668, 0.561], ["Si", 0.3337, 0.5003, 0.5609], ["Si", 0.5006, 0.8339, 0.5611], ["Si", 0.5009, 0.3335, 0.5611], ["Si", 0.6667, 0.6669, 0.5614], ["Si", 0.8335, 0.0001, 0.562], ["Si", 0.6667, 0.1666, 0.5615], ["Si", 0.8341, 0.5009, 0.5616], ["Si", 0.0001, 0.8339, 0.5614], ["Si", 0.9999, 0.3334, 0.561], ["C", 0.1667, 0.5, 0.547], ["C", 0.3333, 0.8333, 0.547], ["C", 0.1667, 1.0, 0.547], ["C", 0.3333, 0.3333, 0.547], ["C", 0.5, 0.6667, 0.547], ["C", 0.5, 0.1667, 0.547], ["C", 0.6667, 0.5, 0.547], ["C", 0.8333, 0.8333, 0.547], ["C", 0.6667, 1.0, 0.547], ["C", 0.8333, 0.3333, 0.547], ["C", 0.0, 0.6667, 0.547], ["C", 0.0, 0.1667, 0.547], ["Si", 0.1667, 0.5, 0.5043], ["Si", 0.3333, 0.8333, 0.5043], ["Si", 0.1667, 1.0, 0.5043], ["Si", 0.3333, 0.3333, 0.5043], ["Si", 0.5, 0.6667, 0.5043], ["Si", 0.5, 0.1667, 0.5043], ["Si", 0.6667, 0.5, 0.5043], ["Si", 0.8333, 0.8333, 0.5043], ["Si", 0.6667, 1.0, 0.5043], ["Si", 0.8333, 0.3333, 0.5043], ["Si", 0.0, 0.6667, 0.5043], ["Si", 0.0, 0.1667, 0.5043], ["C", 0.1667, 0.6667, 0.4901], ["C", 0.3333, 0.0, 0.4901], ["C", 0.1667, 0.1667, 0.4901], ["C", 0.3333, 0.5, 0.4901], ["C", 0.5, 0.8333, 0.4901], ["C", 0.5, 0.3333, 0.4901], ["C", 0.6667, 0.6667, 0.4901], ["C", 0.8333, 0.0, 0.4901], ["C", 0.6667, 0.1667, 0.4901], ["C", 0.8333, 0.5, 0.4901], ["C", 0.0, 0.8333, 0.4901], ["C", 0.0, 0.3333, 0.4901], ["Si", 0.1667, 0.6667, 0.4475], ["Si", 0.3333, 0.0, 0.4475], ["Si", 0.1667, 0.1667, 0.4475], ["Si", 0.3333, 0.5, 0.4475], ["Si", 0.5, 0.8333, 0.4475], ["Si", 0.5, 0.3333, 0.4475], ["Si", 0.6667, 0.6667, 0.4475], ["Si", 0.8333, 0.0, 0.4475], ["Si", 0.6667, 0.1667, 0.4475], ["Si", 0.8333, 0.5, 0.4475], ["Si", 0.0, 0.8333, 0.4475], ["Si", 0.0, 0.3333, 0.4475], ["C", 1.0, 0.5, 0.4335], ["C", 0.1667, 0.8333, 0.4335], ["C", 0.0, 0.0, 0.4335], ["C", 0.1667, 0.3333, 0.4335], ["C", 0.3333, 0.6667, 0.4335], ["C", 0.3333, 0.1667, 0.4335], ["C", 0.5, 0.5, 0.4335], ["C", 0.6667, 0.8333, 0.4335], ["C", 0.5, 1.0, 0.4335], ["C", 0.6667, 0.3333, 0.4335], ["C", 0.8333, 0.6667, 0.4335], ["C", 0.8333, 0.1667, 0.4335], ["Si", 1.0, 0.5, 0.3908], ["Si", 0.1667, 0.8333, 0.3908], ["Si", 0.0, 0.0, 0.3908], ["Si", 0.1667, 0.3333, 0.3908], ["Si", 0.3333, 0.6667, 0.3908], ["Si", 0.3333, 0.1667, 0.3908], ["Si", 0.5, 0.5, 0.3908], ["Si", 0.6667, 0.8333, 0.3908], ["Si", 0.5, 1.0, 0.3908], ["Si", 0.6667, 0.3333, 0.3908], ["Si", 0.8333, 0.6667, 0.3908], ["Si", 0.8333, 0.1667, 0.3908], ["C", 0.1667, 0.6667, 0.3766], ["C", 0.3333, 0.0, 0.3766], ["C", 0.1667, 0.1667, 0.3766], ["C", 0.3333, 0.5, 0.3766], ["C", 0.5, 0.8333, 0.3766], ["C", 0.5, 0.3333, 0.3766], ["C", 0.6667, 0.6667, 0.3766], ["C", 0.8333, 0.0, 0.3766], ["C", 0.6667, 0.1667, 0.3766], ["C", 0.8333, 0.5, 0.3766], ["C", 0.0, 0.8333, 0.3766], ["C", 0.0, 0.3333, 0.3766], ["H", 0.1667, 0.6667, 0.3524], ["H", 0.3333, 0.0, 0.3524], ["H", 0.1667, 0.1667, 0.3524], ["H", 0.3333, 0.5, 0.3524], ["H", 0.5, 0.8333, 0.3524], ["H", 0.5, 0.3333, 0.3524], ["H", 0.6667, 0.6667, 0.3524], ["H", 0.8333, 0.0, 0.3524], ["H", 0.6667, 0.1667, 0.3524], ["H", 0.8333, 0.5, 0.3524], ["H", 0.0, 0.8333, 0.3524], ["H", 0.0, 0.3333, 0.3524], ["Si", 0.0025, 0.502, 0.9988], ["Si", 0.1605, 0.8353, 0.9989], ["Si", 0.9972, 0.0026, 0.0006], ["Si", 0.1675, 0.3342, 0.9995], ["Si", 0.331, 0.6666, 0.0003], ["Si", 0.3353, 0.1681, 0.9984], ["Si", 0.4967, 0.4999, 0.0005], ["Si", 0.6694, 0.8405, 0.0009], ["Si", 0.4963, 0.999, 0.9999], ["Si", 0.6667, 0.3387, 0.9975], ["Si", 0.8311, 0.6716, 0.0012], ["Si", 0.8333, 0.1725, 0.0018], ["C", 0.1659, 0.6702, 0.0133], ["C", 0.3308, 0.0005, 0.0131], ["C", 0.1679, 0.1677, 0.013], ["C", 0.3314, 0.5007, 0.0142], ["C", 0.4991, 0.8344, 0.0139], ["C", 0.4998, 0.3344, 0.0137], ["C", 0.6632, 0.6691, 0.0142], ["C", 0.8335, 0.0044, 0.0152], ["C", 0.6628, 0.1695, 0.0132], ["C", 0.834, 0.5028, 0.0126], ["C", 0.9972, 0.8363, 0.0148], ["C", 0.0027, 0.337, 0.0144], ["Si", 0.1663, 0.6673, 0.0563], ["Si", 0.3329, 0.0002, 0.0563], ["Si", 0.1672, 0.1669, 0.0564], ["Si", 0.3327, 0.4999, 0.0568], ["Si", 0.4998, 0.8335, 0.0568], ["Si", 0.5, 0.3331, 0.0564], ["Si", 0.6659, 0.667, 0.0569], ["Si", 0.8334, 0.0005, 0.0573], ["Si", 0.6654, 0.1674, 0.0564], ["Si", 0.8334, 0.5001, 0.0561], ["Si", 0.9997, 0.8338, 0.057], ["Si", 0.0011, 0.3344, 0.0568], ["C", 0.1667, 0.5, 0.0708], ["C", 0.3333, 0.8333, 0.0708], ["C", 0.1667, 1.0, 0.0708], ["C", 0.3333, 0.3333, 0.0708], ["C", 0.5, 0.6667, 0.0708], ["C", 0.5, 0.1667, 0.0708], ["C", 0.6667, 0.5, 0.0708], ["C", 0.8333, 0.8333, 0.0708], ["C", 0.6667, 1.0, 0.0708], ["C", 0.8333, 0.3333, 0.0708], ["C", 0.0, 0.6667, 0.0708], ["C", 0.0, 0.1667, 0.0708], ["Si", 0.1667, 0.5, 0.1135], ["Si", 0.3333, 0.8333, 0.1135], ["Si", 0.1667, 1.0, 0.1135], ["Si", 0.3333, 0.3333, 0.1135], ["Si", 0.5, 0.6667, 0.1135], ["Si", 0.5, 0.1667, 0.1135], ["Si", 0.6667, 0.5, 0.1135], ["Si", 0.8333, 0.8333, 0.1135], ["Si", 0.6667, 1.0, 0.1135], ["Si", 0.8333, 0.3333, 0.1135], ["Si", 0.0, 0.6667, 0.1135], ["Si", 0.0, 0.1667, 0.1135], ["C", 0.1667, 0.6667, 0.1278], ["C", 0.3333, 0.0, 0.1278], ["C", 0.1667, 0.1667, 0.1278], ["C", 0.3333, 0.5, 0.1278], ["C", 0.5, 0.8333, 0.1278], ["C", 0.5, 0.3333, 0.1278], ["C", 0.6667, 0.6667, 0.1278], ["C", 0.8333, 0.0, 0.1278], ["C", 0.6667, 0.1667, 0.1278], ["C", 0.8333, 0.5, 0.1278], ["C", 0.0, 0.8333, 0.1278], ["C", 0.0, 0.3333, 0.1278], ["Si", 0.1667, 0.6667, 0.1703], ["Si", 0.3333, 0.0, 0.1703], ["Si", 0.1667, 0.1667, 0.1703], ["Si", 0.3333, 0.5, 0.1703], ["Si", 0.5, 0.8333, 0.1703], ["Si", 0.5, 0.3333, 0.1703], ["Si", 0.6667, 0.6667, 0.1703], ["Si", 0.8333, 0.0, 0.1703], ["Si", 0.6667, 0.1667, 0.1703], ["Si", 0.8333, 0.5, 0.1703], ["Si", 0.0, 0.8333, 0.1703], ["Si", 0.0, 0.3333, 0.1703], ["C", 1.0, 0.5, 0.1844], ["C", 0.1667, 0.8333, 0.1844], ["C", 0.0, 0.0, 0.1844], ["C", 0.1667, 0.3333, 0.1844], ["C", 0.3333, 0.6667, 0.1844], ["C", 0.3333, 0.1667, 0.1844], ["C", 0.5, 0.5, 0.1844], ["C", 0.6667, 0.8333, 0.1844], ["C", 0.5, 1.0, 0.1844], ["C", 0.6667, 0.3333, 0.1844], ["C", 0.8333, 0.6667, 0.1844], ["C", 0.8333, 0.1667, 0.1844], ["Si", 1.0, 0.5, 0.2271], ["Si", 0.1667, 0.8333, 0.2271], ["Si", 0.0, 0.0, 0.2271], ["Si", 0.1667, 0.3333, 0.2271], ["Si", 0.3333, 0.6667, 0.2271], ["Si", 0.3333, 0.1667, 0.2271], ["Si", 0.5, 0.5, 0.2271], ["Si", 0.6667, 0.8333, 0.2271], ["Si", 0.5, 1.0, 0.2271], ["Si", 0.6667, 0.3333, 0.2271], ["Si", 0.8333, 0.6667, 0.2271], ["Si", 0.8333, 0.1667, 0.2271], ["C", 0.1667, 0.6667, 0.2413], ["C", 0.3333, 0.0, 0.2413], ["C", 0.1667, 0.1667, 0.2413], ["C", 0.3333, 0.5, 0.2413], ["C", 0.5, 0.8333, 0.2413], ["C", 0.5, 0.3333, 0.2413], ["C", 0.6667, 0.6667, 0.2413], ["C", 0.8333, 0.0, 0.2413], ["C", 0.6667, 0.1667, 0.2413], ["C", 0.8333, 0.5, 0.2413], ["C", 0.0, 0.8333, 0.2413], ["C", 0.0, 0.3333, 0.2413], ["H", 0.1667, 0.6667, 0.2654], ["H", 0.3333, 0.0, 0.2654], ["H", 0.1667, 0.1667, 0.2654], ["H", 0.3333, 0.5, 0.2654], ["H", 0.5, 0.8333, 0.2654], ["H", 0.5, 0.3333, 0.2654], ["H", 0.6667, 0.6667, 0.2654], ["H", 0.8333, 0.0, 0.2654], ["H", 0.6667, 0.1667, 0.2654], ["H", 0.8333, 0.5, 0.2654], ["H", 0.0, 0.8333, 0.2654], ["H", 0.0, 0.3333, 0.2654], ["O", 0.1116, 0.8292, 0.7263], ["Hf", 0.8678, 0.8719, 0.7579], ["Hf", 0.9909, 0.8422, 0.9337], ["O", 0.6638, 0.3479, 0.9601], ["Hf", 0.8916, 0.6213, 0.8112], ["O", 0.6532, 0.8235, 0.6564], ["O", 0.4051, 0.6145, 0.8351], ["O", 0.6428, 0.9943, 0.813], ["O", 0.6385, 0.7952, 0.7666], ["Hf", 0.1073, 0.4464, 0.9285], ["O", 0.7079, 0.451, 0.796], ["O", 0.6064, 0.8371, 0.8634], ["O", 0.4983, 0.4898, 0.6542], ["O", 0.1168, 0.7798, 0.8431], ["Hf", 0.0347, 0.1505, 0.874], ["Hf", 0.8398, 0.0496, 0.9345], ["O", 0.7901, 0.2503, 0.7711], ["Hf", 0.9949, 0.7518, 0.6891], ["O", 0.5813, 0.6747, 0.9152], ["O", 0.231, 0.6863, 0.7057], ["O", 0.1717, 0.3391, 0.6541], ["Dy", 0.751, 0.425, 0.7475], ["O", 0.0906, 0.9827, 0.7715], ["Hf", 0.8354, 0.2559, 0.8154], ["O", 0.5919, 0.4822, 0.7302], ["O", 0.6816, 0.3334, 0.6557], ["O", 0.6785, 0.8639, 0.9632], ["O", 0.8184, 0.5922, 0.8525], ["O", 0.3021, 0.135, 0.7132], ["Dy", 0.1812, 0.4871, 0.8179], ["O", 0.0544, 0.5198, 0.8936], ["Hf", 0.5177, 0.2649, 0.8072], ["O", 0.8309, 0.6812, 0.6558], ["O", 0.6447, 0.9413, 0.7116], ["O", 0.8833, 0.549, 0.7039], ["O", 0.0202, 0.138, 0.7107], ["Dy", 0.1755, 0.1732, 0.8064], ["O", 0.3733, 0.7535, 0.9014], ["O", 0.1623, 0.3123, 0.8478], ["O", 0.8321, 0.7687, 0.7989], ["O", 0.3369, 0.6669, 0.9629], ["Hf", 0.2723, 0.0029, 0.7494], ["Dy", 0.4944, 0.1628, 0.6878], ["O", 0.2162, 0.1515, 0.8983], ["Hf", 0.4408, 0.6417, 0.88], ["O", 0.9815, 0.9985, 0.9633], ["Hf", 0.4958, 0.8173, 0.9376], ["Hf", 0.6581, 0.5474, 0.9327], ["O", 0.3346, 0.1141, 0.8279], ["O", 0.85, 0.8106, 0.7118], ["O", 0.5134, 0.3586, 0.9127], ["O", 0.0176, 0.4969, 0.9623], ["Hf", 0.313, 0.3026, 0.9295], ["O", 0.3407, 0.6731, 0.6538], ["Hf", 0.8602, 0.3647, 0.6832], ["Dy", 0.3991, 0.4693, 0.7517], ["O", 0.1813, 0.3366, 0.962], ["Hf", 0.453, 0.8354, 0.6909], ["O", 0.4095, 0.3699, 0.7981], ["Dy", 0.6202, 0.0126, 0.7579], ["Dy", 0.6281, 0.6191, 0.6902], ["O", 0.4254, 0.9733, 0.7184], ["Hf", 0.2275, 0.5121, 0.6861], ["Hf", 0.1944, 0.1933, 0.6851], ["O", 0.8557, 0.6468, 0.912], ["O", 0.2845, 0.3827, 0.7067], ["O", 0.8212, 0.6851, 0.9643], ["O", 0.6537, 0.0235, 0.9135], ["O", 0.027, 0.503, 0.6548], ["O", 0.2926, 0.4619, 0.9078], ["O", 0.7022, 0.2535, 0.7128], ["O", 0.1468, 0.8251, 0.6562], ["Hf", 0.1578, 0.6693, 0.7487], ["O", 0.4938, 0.4915, 0.9635], ["O", 0.964, 0.6, 0.768], ["O", 0.4856, 0.9829, 0.962], ["O", 0.3364, 0.1732, 0.6543], ["O", 0.066, 0.0189, 0.8474], ["O", 0.8437, 0.1458, 0.8568], ["O", 0.8606, 0.0515, 0.7579], ["O", 0.2164, 0.5301, 0.7674], ["Hf", 0.6203, 0.0323, 0.8608], ["O", 0.4787, 0.1543, 0.7693], ["O", 0.8418, 0.1854, 0.6566], ["O", 0.1993, 0.2647, 0.7594], ["O", 0.2945, 0.8419, 0.77], ["O", 0.994, 0.2378, 0.9142], ["O", 0.9174, 0.9555, 0.907], ["O", 0.445, 0.6476, 0.7061], ["O", 0.0204, 0.2662, 0.798], ["O", 0.3451, 0.1723, 0.9607], ["O", 0.1375, 0.8396, 0.9627], ["Dy", 0.5263, 0.1566, 0.9277], ["O", 0.022, 0.0181, 0.6564], ["Hf", 0.9906, 0.6505, 0.8778], ["Hf", 0.2293, 0.9843, 0.8633], ["Hf", 0.0211, 0.2588, 0.7492], ["O", 0.0277, 0.396, 0.7131], ["O", 0.646, 0.2194, 0.8364], ["O", 0.1176, 0.8476, 0.8996], ["O", 0.9667, 0.4689, 0.8249], ["Dy", 0.8299, 0.9978, 0.6846], ["Dy", 0.6294, 0.7802, 0.8151], ["O", 0.4447, 0.0452, 0.8811], ["O", 0.8366, 0.1795, 0.9656], ["O", 0.4953, 0.9927, 0.6563]]}, "structure_after_r2scan": {"lattice_angstrom": [[9.228, 5.328, 0.0], [-9.228, 5.328, 0.0], [0.0, 0.0, 44.354]], "sites_fractional": [["Si", 0.0051, 0.5006, 0.6173], ["Si", 0.1634, 0.8295, 0.619], ["Si", 0.0051, 0.9997, 0.6183], ["Si", 0.1672, 0.3315, 0.6167], ["Si", 0.334, 0.6646, 0.6166], ["Si", 0.3357, 0.1661, 0.6172], ["Si", 0.4985, 0.4953, 0.6179], ["Si", 0.6613, 0.8256, 0.6187], ["Si", 0.4984, 0.9951, 0.6184], ["Si", 0.669, 0.3319, 0.6184], ["Si", 0.8314, 0.6664, 0.6182], ["Si", 0.8341, 0.1659, 0.6183], ["C", 0.1682, 0.6669, 0.6035], ["C", 0.3322, 0.9966, 0.6046], ["C", 0.1684, 0.1658, 0.6034], ["C", 0.333, 0.4977, 0.6031], ["C", 0.5001, 0.8317, 0.6035], ["C", 0.5026, 0.3312, 0.6036], ["C", 0.665, 0.6635, 0.6037], ["C", 0.8333, 0.9969, 0.6057], ["C", 0.6662, 0.1634, 0.6045], ["C", 0.8354, 0.5, 0.6047], ["C", 0.9993, 0.8319, 0.6039], ["C", 0.9998, 0.3312, 0.6035], ["Si", 0.1668, 0.6669, 0.5611], ["Si", 0.3329, 0.999, 0.5616], ["Si", 0.1669, 0.1664, 0.561], ["Si", 0.3333, 0.4995, 0.5609], ["Si", 0.5001, 0.8332, 0.5611], ["Si", 0.5008, 0.333, 0.5612], ["Si", 0.6663, 0.6662, 0.5613], ["Si", 0.8332, 0.9992, 0.5619], ["Si", 0.6663, 0.1659, 0.5615], ["Si", 0.8335, 0.5001, 0.5615], ["Si", 0.9998, 0.8331, 0.5614], ["Si", 0.9998, 0.3329, 0.561], ["C", 0.1667, 0.5, 0.547], ["C", 0.3333, 0.8333, 0.547], ["C", 0.1667, 1.0, 0.547], ["C", 0.3333, 0.3333, 0.547], ["C", 0.5, 0.6667, 0.547], ["C", 0.5, 0.1667, 0.547], ["C", 0.6667, 0.5, 0.547], ["C", 0.8333, 0.8333, 0.547], ["C", 0.6667, 1.0, 0.547], ["C", 0.8333, 0.3333, 0.547], ["C", 0.0, 0.6667, 0.547], ["C", 0.0, 0.1667, 0.547], ["Si", 0.1667, 0.5, 0.5043], ["Si", 0.3333, 0.8333, 0.5043], ["Si", 0.1667, 1.0, 0.5043], ["Si", 0.3333, 0.3333, 0.5043], ["Si", 0.5, 0.6667, 0.5043], ["Si", 0.5, 0.1667, 0.5043], ["Si", 0.6667, 0.5, 0.5043], ["Si", 0.8333, 0.8333, 0.5043], ["Si", 0.6667, 1.0, 0.5043], ["Si", 0.8333, 0.3333, 0.5043], ["Si", 0.0, 0.6667, 0.5043], ["Si", 0.0, 0.1667, 0.5043], ["C", 0.1667, 0.6667, 0.4901], ["C", 0.3333, 0.0, 0.4901], ["C", 0.1667, 0.1667, 0.4901], ["C", 0.3333, 0.5, 0.4901], ["C", 0.5, 0.8333, 0.4901], ["C", 0.5, 0.3333, 0.4901], ["C", 0.6667, 0.6667, 0.4901], ["C", 0.8333, 0.0, 0.4901], ["C", 0.6667, 0.1667, 0.4901], ["C", 0.8333, 0.5, 0.4901], ["C", 0.0, 0.8333, 0.4901], ["C", 0.0, 0.3333, 0.4901], ["Si", 0.1667, 0.6667, 0.4475], ["Si", 0.3333, 0.0, 0.4475], ["Si", 0.1667, 0.1667, 0.4475], ["Si", 0.3333, 0.5, 0.4475], ["Si", 0.5, 0.8333, 0.4475], ["Si", 0.5, 0.3333, 0.4475], ["Si", 0.6667, 0.6667, 0.4475], ["Si", 0.8333, 0.0, 0.4475], ["Si", 0.6667, 0.1667, 0.4475], ["Si", 0.8333, 0.5, 0.4475], ["Si", 0.0, 0.8333, 0.4475], ["Si", 0.0, 0.3333, 0.4475], ["C", 1.0, 0.5, 0.4335], ["C", 0.1667, 0.8333, 0.4335], ["C", 0.0, 0.0, 0.4335], ["C", 0.1667, 0.3333, 0.4335], ["C", 0.3333, 0.6667, 0.4335], ["C", 0.3333, 0.1667, 0.4335], ["C", 0.5, 0.5, 0.4335], ["C", 0.6667, 0.8333, 0.4335], ["C", 0.5, 1.0, 0.4335], ["C", 0.6667, 0.3333, 0.4335], ["C", 0.8333, 0.6667, 0.4335], ["C", 0.8333, 0.1667, 0.4335], ["Si", 1.0, 0.5, 0.3908], ["Si", 0.1667, 0.8333, 0.3908], ["Si", 0.0, 0.0, 0.3908], ["Si", 0.1667, 0.3333, 0.3908], ["Si", 0.3333, 0.6667, 0.3908], ["Si", 0.3333, 0.1667, 0.3908], ["Si", 0.5, 0.5, 0.3908], ["Si", 0.6667, 0.8333, 0.3908], ["Si", 0.5, 1.0, 0.3908], ["Si", 0.6667, 0.3333, 0.3908], ["Si", 0.8333, 0.6667, 0.3908], ["Si", 0.8333, 0.1667, 0.3908], ["C", 0.1667, 0.6667, 0.3766], ["C", 0.3333, 0.0, 0.3766], ["C", 0.1667, 0.1667, 0.3766], ["C", 0.3333, 0.5, 0.3766], ["C", 0.5, 0.8333, 0.3766], ["C", 0.5, 0.3333, 0.3766], ["C", 0.6667, 0.6667, 0.3766], ["C", 0.8333, 0.0, 0.3766], ["C", 0.6667, 0.1667, 0.3766], ["C", 0.8333, 0.5, 0.3766], ["C", 0.0, 0.8333, 0.3766], ["C", 0.0, 0.3333, 0.3766], ["H", 0.1667, 0.6667, 0.3524], ["H", 0.3333, 0.0, 0.3524], ["H", 0.1667, 0.1667, 0.3524], ["H", 0.3333, 0.5, 0.3524], ["H", 0.5, 0.8333, 0.3524], ["H", 0.5, 0.3333, 0.3524], ["H", 0.6667, 0.6667, 0.3524], ["H", 0.8333, 0.0, 0.3524], ["H", 0.6667, 0.1667, 0.3524], ["H", 0.8333, 0.5, 0.3524], ["H", 0.0, 0.8333, 0.3524], ["H", 0.0, 0.3333, 0.3524], ["Si", 0.0032, 0.5013, 0.9987], ["Si", 0.1612, 0.8346, 0.9992], ["Si", 0.9975, 0.0016, 0.0008], ["Si", 0.168, 0.3335, 0.9997], ["Si", 0.3316, 0.666, 0.0001], ["Si", 0.3361, 0.1673, 0.9988], ["Si", 0.4974, 0.4995, 0.0005], ["Si", 0.6693, 0.839, 0.0007], ["Si", 0.4965, 0.9974, 0.9999], ["Si", 0.6678, 0.3386, 0.9979], ["Si", 0.8315, 0.6704, 0.0013], ["Si", 0.8334, 0.1717, 0.0015], ["C", 0.1666, 0.6695, 0.0133], ["C", 0.3317, 0.9998, 0.0133], ["C", 0.1683, 0.1669, 0.0132], ["C", 0.332, 0.5003, 0.0142], ["C", 0.4995, 0.8334, 0.014], ["C", 0.5004, 0.3343, 0.0138], ["C", 0.6637, 0.6684, 0.0142], ["C", 0.8334, 0.0036, 0.0151], ["C", 0.6632, 0.1685, 0.0132], ["C", 0.8352, 0.5025, 0.0128], ["C", 0.9975, 0.8355, 0.0149], ["C", 0.0026, 0.3358, 0.0143], ["Si", 0.1664, 0.6671, 0.0563], ["Si", 0.333, 0.0, 0.0563], ["Si", 0.1672, 0.1667, 0.0564], ["Si", 0.3328, 0.4999, 0.0567], ["Si", 0.4998, 0.8332, 0.0568], ["Si", 0.5001, 0.3331, 0.0564], ["Si", 0.6658, 0.6669, 0.0568], ["Si", 0.8333, 0.0003, 0.0572], ["Si", 0.6654, 0.1672, 0.0563], ["Si", 0.8337, 0.5, 0.0561], ["Si", 0.9996, 0.8336, 0.057], ["Si", 0.001, 0.3341, 0.0567], ["C", 0.1667, 0.5, 0.0708], ["C", 0.3333, 0.8333, 0.0708], ["C", 0.1667, 1.0, 0.0708], ["C", 0.3333, 0.3333, 0.0708], ["C", 0.5, 0.6667, 0.0708], ["C", 0.5, 0.1667, 0.0708], ["C", 0.6667, 0.5, 0.0708], ["C", 0.8333, 0.8333, 0.0708], ["C", 0.6667, 1.0, 0.0708], ["C", 0.8333, 0.3333, 0.0708], ["C", 0.0, 0.6667, 0.0708], ["C", 0.0, 0.1667, 0.0708], ["Si", 0.1667, 0.5, 0.1135], ["Si", 0.3333, 0.8333, 0.1135], ["Si", 0.1667, 1.0, 0.1135], ["Si", 0.3333, 0.3333, 0.1135], ["Si", 0.5, 0.6667, 0.1135], ["Si", 0.5, 0.1667, 0.1135], ["Si", 0.6667, 0.5, 0.1135], ["Si", 0.8333, 0.8333, 0.1135], ["Si", 0.6667, 1.0, 0.1135], ["Si", 0.8333, 0.3333, 0.1135], ["Si", 0.0, 0.6667, 0.1135], ["Si", 0.0, 0.1667, 0.1135], ["C", 0.1667, 0.6667, 0.1278], ["C", 0.3333, 0.0, 0.1278], ["C", 0.1667, 0.1667, 0.1278], ["C", 0.3333, 0.5, 0.1278], ["C", 0.5, 0.8333, 0.1278], ["C", 0.5, 0.3333, 0.1278], ["C", 0.6667, 0.6667, 0.1278], ["C", 0.8333, 0.0, 0.1278], ["C", 0.6667, 0.1667, 0.1278], ["C", 0.8333, 0.5, 0.1278], ["C", 0.0, 0.8333, 0.1278], ["C", 0.0, 0.3333, 0.1278], ["Si", 0.1667, 0.6667, 0.1703], ["Si", 0.3333, 0.0, 0.1703], ["Si", 0.1667, 0.1667, 0.1703], ["Si", 0.3333, 0.5, 0.1703], ["Si", 0.5, 0.8333, 0.1703], ["Si", 0.5, 0.3333, 0.1703], ["Si", 0.6667, 0.6667, 0.1703], ["Si", 0.8333, 0.0, 0.1703], ["Si", 0.6667, 0.1667, 0.1703], ["Si", 0.8333, 0.5, 0.1703], ["Si", 0.0, 0.8333, 0.1703], ["Si", 0.0, 0.3333, 0.1703], ["C", 1.0, 0.5, 0.1844], ["C", 0.1667, 0.8333, 0.1844], ["C", 0.0, 0.0, 0.1844], ["C", 0.1667, 0.3333, 0.1844], ["C", 0.3333, 0.6667, 0.1844], ["C", 0.3333, 0.1667, 0.1844], ["C", 0.5, 0.5, 0.1844], ["C", 0.6667, 0.8333, 0.1844], ["C", 0.5, 1.0, 0.1844], ["C", 0.6667, 0.3333, 0.1844], ["C", 0.8333, 0.6667, 0.1844], ["C", 0.8333, 0.1667, 0.1844], ["Si", 1.0, 0.5, 0.2271], ["Si", 0.1667, 0.8333, 0.2271], ["Si", 0.0, 0.0, 0.2271], ["Si", 0.1667, 0.3333, 0.2271], ["Si", 0.3333, 0.6667, 0.2271], ["Si", 0.3333, 0.1667, 0.2271], ["Si", 0.5, 0.5, 0.2271], ["Si", 0.6667, 0.8333, 0.2271], ["Si", 0.5, 1.0, 0.2271], ["Si", 0.6667, 0.3333, 0.2271], ["Si", 0.8333, 0.6667, 0.2271], ["Si", 0.8333, 0.1667, 0.2271], ["C", 0.1667, 0.6667, 0.2413], ["C", 0.3333, 0.0, 0.2413], ["C", 0.1667, 0.1667, 0.2413], ["C", 0.3333, 0.5, 0.2413], ["C", 0.5, 0.8333, 0.2413], ["C", 0.5, 0.3333, 0.2413], ["C", 0.6667, 0.6667, 0.2413], ["C", 0.8333, 0.0, 0.2413], ["C", 0.6667, 0.1667, 0.2413], ["C", 0.8333, 0.5, 0.2413], ["C", 0.0, 0.8333, 0.2413], ["C", 0.0, 0.3333, 0.2413], ["H", 0.1667, 0.6667, 0.2654], ["H", 0.3333, 0.0, 0.2654], ["H", 0.1667, 0.1667, 0.2654], ["H", 0.3333, 0.5, 0.2654], ["H", 0.5, 0.8333, 0.2654], ["H", 0.5, 0.3333, 0.2654], ["H", 0.6667, 0.6667, 0.2654], ["H", 0.8333, 0.0, 0.2654], ["H", 0.6667, 0.1667, 0.2654], ["H", 0.8333, 0.5, 0.2654], ["H", 0.0, 0.8333, 0.2654], ["H", 0.0, 0.3333, 0.2654], ["O", 0.1064, 0.8074, 0.7255], ["Hf", 0.8719, 0.8531, 0.7574], ["Hf", 0.9912, 0.8382, 0.9344], ["O", 0.6663, 0.349, 0.9606], ["Hf", 0.8798, 0.5886, 0.8094], ["O", 0.6471, 0.8145, 0.6558], ["O", 0.4082, 0.603, 0.8342], ["O", 0.6709, 0.9934, 0.8097], ["O", 0.6401, 0.7801, 0.7657], ["Hf", 0.1085, 0.4428, 0.9288], ["O", 0.6989, 0.4262, 0.7948], ["O", 0.6009, 0.8323, 0.8619], ["O", 0.4935, 0.4867, 0.654], ["O", 0.1468, 0.7797, 0.8472], ["Hf", 0.0419, 0.1437, 0.8746], ["Hf", 0.8445, 0.0479, 0.9348], ["O", 0.8036, 0.2375, 0.7685], ["Hf", 0.9914, 0.7325, 0.6879], ["O", 0.5817, 0.6726, 0.9143], ["O", 0.2312, 0.6733, 0.7048], ["O", 0.1687, 0.3298, 0.6541], ["Dy", 0.7448, 0.4024, 0.746], ["O", 0.0919, 0.9603, 0.7715], ["Hf", 0.8329, 0.2249, 0.8135], ["O", 0.5817, 0.4528, 0.7282], ["O", 0.6788, 0.3256, 0.6557], ["O", 0.6772, 0.8598, 0.963], ["O", 0.8321, 0.5869, 0.8519], ["O", 0.2936, 0.1127, 0.7129], ["Dy", 0.1798, 0.4676, 0.8172], ["O", 0.0543, 0.5133, 0.8937], ["Hf", 0.512, 0.2379, 0.8066], ["O", 0.8276, 0.6739, 0.6554], ["O", 0.6443, 0.9249, 0.7108], ["O", 0.8745, 0.5312, 0.7036], ["O", 0.0153, 0.1331, 0.7092], ["Dy", 0.1725, 0.15, 0.8059], ["O", 0.3743, 0.7498, 0.9007], ["O", 0.169, 0.3011, 0.8476], ["O", 0.8286, 0.7462, 0.7981], ["O", 0.3387, 0.6658, 0.9628], ["Hf", 0.2708, 0.9771, 0.7484], ["Dy", 0.4916, 0.1512, 0.6877], ["O", 0.2209, 0.1516, 0.8997], ["Hf", 0.4402, 0.6363, 0.8793], ["O", 0.9819, 0.9969, 0.9635], ["Hf", 0.4959, 0.8143, 0.9371], ["Hf", 0.6609, 0.5475, 0.9326], ["O", 0.3336, 0.0954, 0.828], ["O", 0.8513, 0.7976, 0.7108], ["O", 0.5166, 0.3587, 0.9131], ["O", 0.0182, 0.4952, 0.9622], ["Hf", 0.3177, 0.3048, 0.9303], ["O", 0.337, 0.6633, 0.6534], ["Hf", 0.8587, 0.3496, 0.6824], ["Dy", 0.3934, 0.4427, 0.7516], ["O", 0.1818, 0.3345, 0.9623], ["Hf", 0.4529, 0.8229, 0.6897], ["O", 0.4033, 0.3422, 0.7968], ["Dy", 0.6293, 0.9973, 0.7565], ["Dy", 0.6269, 0.6052, 0.6903], ["O", 0.4242, 0.9586, 0.7175], ["Hf", 0.2325, 0.5, 0.6858], ["Hf", 0.1908, 0.1783, 0.685], ["O", 0.8571, 0.6439, 0.9119], ["O", 0.2849, 0.3669, 0.7066], ["O", 0.8212, 0.6826, 0.9645], ["O", 0.6577, 0.0199, 0.913], ["O", 0.0175, 0.4986, 0.6544], ["O", 0.2934, 0.4598, 0.908], ["O", 0.7012, 0.2327, 0.7118], ["O", 0.1454, 0.8183, 0.6557], ["Hf", 0.1469, 0.6411, 0.7467], ["O", 0.4953, 0.4923, 0.9634], ["O", 0.9541, 0.5824, 0.766], ["O", 0.4871, 0.9809, 0.9621], ["O", 0.3373, 0.1688, 0.6542], ["O", 0.07, 0.0078, 0.849], ["O", 0.8484, 0.1362, 0.858], ["O", 0.8679, 0.0331, 0.7573], ["O", 0.1987, 0.4952, 0.7657], ["Hf", 0.6283, 0.03, 0.8641], ["O", 0.4793, 0.1275, 0.7691], ["O", 0.839, 0.1739, 0.656], ["O", 0.1939, 0.2395, 0.7586], ["O", 0.2864, 0.8104, 0.7683], ["O", 0.9967, 0.2345, 0.9144], ["O", 0.9193, 0.9512, 0.9073], ["O", 0.4442, 0.6341, 0.7054], ["O", 0.0215, 0.2423, 0.7987], ["O", 0.3486, 0.1718, 0.9611], ["O", 0.1394, 0.8383, 0.9631], ["Dy", 0.5278, 0.1584, 0.9295], ["O", 0.0215, 0.0108, 0.6557], ["Hf", 0.0003, 0.652, 0.8784], ["Hf", 0.2388, 0.9793, 0.8655], ["Hf", 0.0213, 0.2473, 0.749], ["O", 0.0296, 0.3891, 0.7124], ["O", 0.6456, 0.1988, 0.8356], ["O", 0.1213, 0.8468, 0.9015], ["O", 0.9641, 0.448, 0.8216], ["Dy", 0.8286, 0.9837, 0.6836], ["Dy", 0.6361, 0.7719, 0.8142], ["O", 0.4518, 0.0487, 0.8835], ["O", 0.8355, 0.1776, 0.9653], ["O", 0.4926, 0.9852, 0.656]]}, "definitions": "The barrier for holes is the channel's valence edge less the insulator's, and that for electrons is the insulator's conduction edge less the channel's. By our own rule, the glass's valence edge passes over one filled level for every 20 anions, which in oxides usually puts it 0.2 to 0.7 eV under the highest, and with nitrogen can put it further. Its conduction edge passes over up to as many empty levels that are spread over fewer than ten atoms.", "run_times": ["r²SCAN and HSE06 on the channel's crystal in our DFT code (8 atoms): 8 s on 16 vCPUs (Intel Xeon).", "melt, quench and vibrations of the glass with PET-MAD, 6 runs (97 atoms): 1,526 to 1,654 s each on 4 vCPUs (AMD EPYC).", "r²SCAN relaxation of the glass in our DFT code, 6 runs (97 atoms): 229 to 455 s each on 16 vCPUs (Intel Xeon).", "levels of the glass in our DFT code, once with HSE06 and twice with dielectric-dependent PBE0, 6 runs (97 atoms): 571 to 974 s each on 16 vCPUs (Intel Xeon).", "melt and quench of the insulator on the channel with PET-MAD, 10 runs (274 atoms): 1,124 to 3,062 s each on 16 vCPUs (AMD EPYC).", "r²SCAN relaxation of the stack in our DFT code, 10 runs (370 atoms): 253 to 727 s each on 16 vCPUs (Intel Xeon)."]}